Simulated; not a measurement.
{"formula": "Be(NH3)4Cl2", "space_group": "Pna2_1", "property": "relaxed structure and formation energy", "method": {"name": "r²SCAN+rVV10", "program": "dft", "known_error": "On molecular and organic crystals with hydrogen in our tests, none with a Hubbard U, it put 14 formation energies 0.1 eV per atom below their measured enthalpies, and made volumes 5% too small, on average. Its competing phases and elements may have used any of our builds. Put on one zero, their energies agreed within 0.13 meV per atom in nine of ten, but about one magnetic run in fifty ended in another state."}, "notes": ["The hull is built from a list of measured and predicted phases of these elements, in the same method. Most of those were relaxed by a learned potential and then loosely by DFT, which in a few left the potential's cell as it was.", "The formation energy leaves out zero-point energy, which matters with so much hydrogen, and in our tests those of compounds rich in N–H bonds lay 0.06 to 0.19 eV per atom below their measured enthalpies.", "The cohesive energy is relative to free atoms, and not to free molecules.", "A label such as N1 counts that element's sites, in the structure's order.", "The formation energy is relative to hcp Be, N₂ molecules, H₂ molecules and Cl₂ molecules.", "In a crystal of molecules, the gap in r²SCAN+rVV10 was typically 35 to 45% narrower than by G₀W₀ in our tests."], "values": {"formation_energy_eV_per_atom": -0.731, "energy_above_hull_meV_per_atom": 0, "cohesive_energy_eV_per_atom": 3.56, "band_gap_eV": 5.39, "gap_is_direct": true, "least_direct_gap_eV": 5.39, "density_g_per_cm3": 1.37, "volume_Å3_per_atom": 9.47, "magnetic_order": "none", "dimensions_of_bonding": 0, "is_polar": true, "nearest_neighbours_Å": {"N–H": 1.02, "Be–N": 1.71, "H–Cl": 2.25}, "neighbours": {"Be": "4 N (1 at 1.71, 2 at 1.72 and 1 at 1.74 Å) [BeN₄ tetrahedron]", "N1, N2, N3 and N4": "3 H at 1.02 to 1.03 Å and 1 Be at 1.71 to 1.74 Å", "H1, H2, H7, H8, H9 and H10": "1 N at 1.02 to 1.03 Å, facing 1 Cl at 2.25 to 2.48 Å (N–H···Cl 153 to 173°)", "H3, H4, H5, H11 and H12": "1 N at 1.02 Å, facing 1 Cl at 2.50 to 2.59 Å (N–H···Cl 128 to 151°)", "H6": "1 N at 1.02 Å, facing 1 Cl at 2.80 Å (N–H···Cl 121°)", "Cl1": "1 H at 2.27 Å", "Cl2": "2 H at 2.25 and 2.27 Å (107° apart)"}, "lowest_mixture_of_other_formulas": [{"formula": "NH4Cl", "space_group": "P-43m", "share_of_atoms": 0.632, "formation_energy_eV_per_atom": -0.706, "structure_is_from": "the Materials Project"}, {"formula": "Be(NH2)2", "space_group": "I4_1/acd", "share_of_atoms": 0.368, "formation_energy_eV_per_atom": -0.648, "structure_is_from": "the Materials Project"}], "energy_above_that_mixture_meV_per_atom": -46}, "measured": ["Measured on BeCl2(NH3)4 (phase not stated): formation enthalpy -1089.5 kJ/mol (298.15 K).", "Measured on BeCl2(NH3)4 (phase not stated): formation enthalpy -1089.5 kJ/mol, or -0.59431 eV/atom (298.15 K)."], "structure": {"cell": {"a": 9.271, "b": 11.74, "c": 6.61}, "sites": [["Be", "4a", 0.2447, 0.0773, 0.0013], ["N", "4a", 0.0583, 0.0944, 0.0078], ["N", "4a", 0.1783, 0.6237, 0.7233], ["N", "4a", 0.1892, 0.6592, 0.3078], ["N", "4a", 0.2143, 0.4357, 0.4647], ["H", "4a", 0.0035, 0.0186, 1.0095], ["H", "4a", 0.0263, 0.1385, 0.1334], ["H", "4a", 0.0231, 0.1379, 0.8835], ["H", "4a", 0.0738, 0.6485, 0.7022], ["H", "4a", 0.0795, 0.656, 0.2959], ["H", "4a", 0.134, 0.404, 0.5533], ["H", "4a", 0.1754, 0.559, 0.8279], ["H", "4a", 0.186, 0.4179, 0.3177], ["H", "4a", 0.2172, 0.7424, 0.3338], ["H", "4a", 0.1974, 0.8855, -0.0064], ["H", "4a", 0.2322, 0.6895, 0.7894], ["H", "4a", 0.2673, 0.1401, 0.6703], ["Cl", "4a", 0.0319, 0.1819, 0.5002], ["Cl", "4a", 0.1487, 0.3887, 0.9851]], "relaxed_in": "r²SCAN+rVV10", "before_relaxation": {"source": "a calculated one from the Materials Project", "space_group": "Pna2_1", "cell": {"a": 9.384, "b": 11.927, "c": 6.815}, "sites": [["Be", "4a", 0.2481, 0.0825, 0], ["N", "4a", 0.064, 0.1023, 0.0195], ["N", "4a", 0.1776, 0.6234, 0.7215], ["N", "4a", 0.1981, 0.6677, 0.3084], ["N", "4a", 0.2065, 0.4432, 0.456], ["H", "4a", 0.0031, 0.0524, 0.9307], ["H", "4a", 0.0269, 0.0915, 0.1606], ["H", "4a", 0.0428, 0.1848, 0.9858], ["H", "4a", 0.0741, 0.6507, 0.7063], ["H", "4a", 0.0912, 0.665, 0.275], ["H", "4a", 0.1076, 0.4221, 0.5078], ["H", "4a", 0.1742, 0.5564, 0.8185], ["H", "4a", 0.2038, 0.4227, 0.3078], ["H", "4a", 0.2232, 0.7498, 0.3431], ["H", "4a", 0.2231, 0.888, 0.0192], ["H", "4a", 0.2361, 0.6843, 0.7908], ["H", "4a", 0.2444, 0.1517, 0.6822], ["Cl", "4a", 0.0318, 0.168, 0.4922], ["Cl", "4a", 0.141, 0.3903, 0.9845]]}}, "notes_on_the_results": {"notes": ["DFT reaches this structure both by itself and after a learned potential has taken the relaxation's first steps. No distortion of lower symmetry was looked for, except any that an order of spins or orbitals brings, so the crystal may be unstable against one.", "The strongest bonds, judged by their lengths, form separate BeN₄H₁₂ groups and single Cl atoms, and the shortest contact between those is H–Cl at 2.25 Å. Between atoms other than H it is N–Cl at 3.26 Å.", "No moments survive from a start with parallel spins.", "The band gap is direct, at Γ."]}, "run_times": {"relaxation_and_ground_state": ["The learned potential PET-MAD, first guess at the structure, which DFT may not use (76 atoms): 30 s on 4 vCPUs (Intel Xeon).", "r²SCAN+rVV10 single point, 2 runs (76 atoms, 12 k-points, spin-polarised): 16 to 19 s each on 16 vCPUs (AMD EPYC).", "r²SCAN+rVV10 relaxation, 3 runs (76 atoms): from 26 s (12 k-points, 8 steps) to 29 s (60 k-points, 2 steps) on 16 vCPUs (AMD EPYC), summing to 83 s.", "r²SCAN+rVV10 single point with band energies, 2 runs (76 atoms, 18 k-points): 17 s (bands at 12 k-points) and 27 s (bands at 38 k-points) on 16 vCPUs (AMD EPYC).", "Together these used 45 vCPU-minutes."]}}